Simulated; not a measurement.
{"formula": "CaPdO3", "space_group": "R-3", "property": "spin–orbit splittings at the band edges", "method": {"name": "r²SCAN with spin–orbit coupling", "program": "dft", "known_error": "In our tests on 11 semiconductors with no atom heavier than tellurium, r²SCAN's split-off energies were typically 5% under the measured ones (in Carrier and Wei, arXiv:cond-mat/0403409), while its gaps are usually too narrow, and its spin splittings have had only one test against measurement (Sakano et al., arXiv:1205.3005)."}, "notes": ["The bands, and so the gap, were made self-consistent with spin–orbit coupling, with no atom moved.", "The crystal has an inversion, which with time reversal keeps every level twofold, so no band's spins are split.", "Coordinates of k are in the reciprocal axes of the conventional cell.", "The remaining notes are on the crystal's structure and ground state.", "In our tests on compounds of Rh, Ir, Pd, Pt or Au with oxygen or a halogen, the gap in r²SCAN was typically 30 to 50% narrower than HSE06's, which may itself be too wide."], "values": {"r²SCAN_gap_without_the_coupling_eV": 1.66, "r²SCAN_gap_with_the_coupling_eV": 1.66, "valence_top_at": "zone-boundary point k = (0.5, 0, 0.5)", "conduction_bottom_at": "near k = (0.29, 0.37, 0.54)", "valence_spin_splitting_meV": 0, "valence_spin_splitting_coefficient_α_eV_Å": 0, "conduction_spin_splitting_meV": 0, "conduction_spin_splitting_coefficient_α_eV_Å": 0}, "structure": {"cell": {"a": 5.376, "c": 15.023}, "sites": [["Ca", "6c", 0, 0, 0.1368], ["Pd", "6c", 0, 0, 0.3383], ["O", "18f", 0.0165, 0.3818, 0.9267]], "relaxed_in": "r²SCAN", "starting_structure": "a calculated one from the Open Quantum Materials Database"}, "ground_state": {"method": "r²SCAN", "program": "dft", "energy_above_hull_meV_per_atom": 70, "magnetic_order": "none"}, "notes_on_the_results": {"notes": ["Without the coupling, neither edge is a threefold level that lies clear of the other bands, so no split-off energy is given.", "The remaining notes are on the crystal's structure and ground state.", "The crystal lies 70 meV per atom above another structure of this formula, one built by analogy with a form of CaRhO₃, in space group P2_1/m."]}, "run_times": {"this_property": ["r²SCAN+SOC single point with band energies (10 atoms, 81 k-points, with a search for the band edges over many further k-points): 11 s on 16 vCPUs (Intel Xeon)."]}}